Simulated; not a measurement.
{"formula": "KGdPdO3", "space_group": "C2/m", "property": "infrared spectrum", "method": {"name": "r²SCAN, from the harmonic vibrations at Γ and the Born charges, with those charges from Berry phases, and with the electronic permittivity in HSE06", "program": "dft", "known_error": "In our tests of r²SCAN on 200 measured infrared and Raman lines of 41 crystals, half of the frequencies were within 1.6% and nine in ten within 7%, soft ones worst, but no intensity was compared with a measurement; none of those tests was on a magnet."}, "notes": ["In our tests HSE06's electronic permittivity was 5% below the measured one in MnO, and 7 to 25% below PBEsol+U's in four oxides.", "By symmetry, the optical modes are 12Ag + 6Bg, seen in Raman spectra alone; and 5Au + 10Bu, seen in infrared spectra alone.", "Only a few kinds of bond are examined in naming a mode's motion, so it may also stretch others.", "The lines are at their harmonic, transverse frequencies. Stability away from Γ wasn't calculated. Intensities are areas, averaged over directions and for a mole of the formula as it's written. A relative one has the largest as 100, and is null where symmetry forbids the line. Brackets give the direction of the field that is absorbed. Only the main shares of the kinetic energy are given.", "The remaining notes are on the crystal's structure and ground state.", "r²SCAN can choose the wrong magnetic order, or give one to a crystal that really has none."], "caution": "Some of these results are doubtful; see the notes after them.", "values": {"infrared_active_lines": 15, "strongest_line_cm-1": 685, "its_intensity_km_per_mol": 1068, "total_intensity_km_per_mol": 3757, "highest_polar_longitudinal_frequency_cm-1": 776, "lines": [{"frequency_cm-1": 77, "symmetry": "Bg", "relative_intensity": null, "raman_active": true, "kinetic_energy": "Gd 73%"}, {"frequency_cm-1": 93, "symmetry": "Au (∥ b)", "relative_intensity": 1, "raman_active": false, "kinetic_energy": "K 61%, Gd 35%"}, {"frequency_cm-1": 96, "symmetry": "Ag", "relative_intensity": null, "raman_active": true, "kinetic_energy": "Gd 73%"}, {"frequency_cm-1": 105, "symmetry": "Bg", "relative_intensity": null, "raman_active": true, "kinetic_energy": "K 86%"}, {"frequency_cm-1": 106, "symmetry": "Ag", "relative_intensity": null, "raman_active": true, "kinetic_energy": "Pd 64%"}, {"frequency_cm-1": 111, "symmetry": "Bg", "relative_intensity": null, "raman_active": true, "kinetic_energy": "Pd 60%, Gd 23%"}, {"frequency_cm-1": 122, "symmetry": "Au (∥ b)", "relative_intensity": 22, "raman_active": false, "kinetic_energy": "Pd 39%, K 28%, Gd 20%"}, {"frequency_cm-1": 129, "symmetry": "Bu (⊥ b)", "relative_intensity": 0, "raman_active": false, "kinetic_energy": "K 63%, Gd 30%"}, {"frequency_cm-1": 135, "symmetry": "Ag", "relative_intensity": null, "raman_active": true, "kinetic_energy": "Pd 69%, K 24%"}, {"frequency_cm-1": 140, "symmetry": "Bu (⊥ b)", "relative_intensity": 9, "raman_active": false, "kinetic_energy": "Pd 51%, K 35%"}, {"frequency_cm-1": 148, "symmetry": "Ag", "relative_intensity": null, "raman_active": true, "kinetic_energy": "K 62%, Gd 20%, Pd 16%"}, {"frequency_cm-1": 175, "symmetry": "Bu (⊥ b)", "relative_intensity": 6, "raman_active": false, "kinetic_energy": "K 64%, Gd 20%"}, {"frequency_cm-1": 181, "symmetry": "Bu (⊥ b)", "relative_intensity": 14, "raman_active": false, "kinetic_energy": "Pd 50%, Gd 29%"}, {"frequency_cm-1": 183, "symmetry": "Ag", "relative_intensity": null, "raman_active": true, "kinetic_energy": "O 44%, K 34%"}, {"frequency_cm-1": 188, "symmetry": "Ag", "relative_intensity": null, "raman_active": true, "kinetic_energy": "K 54%, Gd 34%"}, {"frequency_cm-1": 213, "symmetry": "Ag", "relative_intensity": null, "raman_active": true, "kinetic_energy": "O 43%, Gd 39%"}, {"frequency_cm-1": 257, "symmetry": "Bu (⊥ b)", "relative_intensity": 15, "raman_active": false, "kinetic_energy": "O 88%"}, {"frequency_cm-1": 258, "symmetry": "Bg", "relative_intensity": null, "raman_active": true, "kinetic_energy": "O 100%"}, {"frequency_cm-1": 274, "symmetry": "Au (∥ b)", "relative_intensity": 8, "raman_active": false, "kinetic_energy": "O 93%"}, {"frequency_cm-1": 299, "symmetry": "Ag", "relative_intensity": null, "raman_active": true, "kinetic_energy": "O 95%"}, {"frequency_cm-1": 313, "symmetry": "Bu (⊥ b)", "relative_intensity": 16, "raman_active": false, "kinetic_energy": "O 96%"}, {"frequency_cm-1": 315, "symmetry": "Au (∥ b)", "relative_intensity": 21, "raman_active": false, "kinetic_energy": "O 93%"}, {"frequency_cm-1": 330, "symmetry": "Bu (⊥ b)", "relative_intensity": 18, "raman_active": false, "kinetic_energy": "O 93%"}, {"frequency_cm-1": 346, "symmetry": "Bg", "relative_intensity": null, "raman_active": true, "kinetic_energy": "O 93%"}, {"frequency_cm-1": 360, "symmetry": "Ag", "relative_intensity": null, "raman_active": true, "kinetic_energy": "O 98%"}, {"frequency_cm-1": 365, "symmetry": "Bu (⊥ b)", "relative_intensity": 15, "raman_active": false, "kinetic_energy": "O 90%"}, {"frequency_cm-1": 396, "symmetry": "Ag", "relative_intensity": null, "raman_active": true, "kinetic_energy": "O 96%"}, {"frequency_cm-1": 487, "symmetry": "Bu (⊥ b)", "relative_intensity": 97, "raman_active": false, "kinetic_energy": "O 87%", "motion": "stretches Pd–O"}, {"frequency_cm-1": 505, "symmetry": "Ag", "relative_intensity": null, "raman_active": true, "kinetic_energy": "O 88%", "motion": "stretches Pd–O"}, {"frequency_cm-1": 549, "symmetry": "Bu (⊥ b)", "relative_intensity": 10, "raman_active": false, "kinetic_energy": "O 100%", "motion": "stretches Pd–O"}, {"frequency_cm-1": 564, "symmetry": "Ag", "relative_intensity": null, "raman_active": true, "kinetic_energy": "O 100%", "motion": "stretches Pd–O"}, {"frequency_cm-1": 677, "symmetry": "Bg", "relative_intensity": null, "raman_active": true, "kinetic_energy": "O 86%", "motion": "stretches Pd–O"}, {"frequency_cm-1": 685, "symmetry": "Au (∥ b)", "relative_intensity": 100, "raman_active": false, "kinetic_energy": "O 86%", "motion": "stretches Pd–O"}]}, "structure": {"cell": {"a": 13.033, "b": 3.908, "c": 7.337, "beta": 104.48}, "sites": [["K", "4i", 0.1436, 0, 0.0635], ["Gd", "4i", 0.15, 0, 0.5768], ["Pd", "4i", 0.4929, 0, 0.7245], ["O", "4i", 0.0064, 0, 0.3115], ["O", "4i", 0.3293, 0, 0.6319], ["O", "4i", 0.3471, 0, 0.2268]], "relaxed_in": "r²SCAN", "starting_structure": "a measured one from the Crystallography Open Database"}, "ground_state": {"method": "r²SCAN", "program": "dft", "energy_above_hull_meV_per_atom": 6, "magnetic_order": "antiferromagnetic"}, "notes_on_the_results": {"notes": ["The second strongest line, at 487 cm⁻¹, is 97% as strong as the strongest, so a small error could make them change places.", "The Born charges, as means over directions and each element's atoms, are 1.27 for K, 3.87 for Gd, 1.46 for Pd and −2.20 for O. A line's dipole needn't follow from the mean Born charges, since their principal values run from 2.80 to 4.73 for Gd, from −0.47 to 2.66 for Pd and from −4.01 to −1.04 for O.", "The remaining notes are on the crystal's structure and ground state.", "At its size, the gap in r²SCAN is typically 20 to 40% too narrow, by our tests, and can be under half the real one."]}, "run_times": {"this_property": ["r²SCAN finite-difference Γ-point phonons with their ground state (12 atoms, 128 k-points, spin-polarised): 11 min on 16 vCPUs (Intel Xeon).", "r²SCAN single point with Berry-phase polarisation, 25 runs (12 atoms, 500 k-points, spin-polarised): 48 s to 2.6 min each on 16 vCPUs (Intel Xeon), summing to 35 min.", "HSE06 single point (12 atoms, 60 k-points, spin-polarised): 84 s on 16 vCPUs (Intel Xeon).", "HSE06 DFPT permittivity and Born charges with their ground state (12 atoms, 60 k-points, further k-points of its own for the field's response, spin-polarised): 12 min on 32 vCPUs (AMD EPYC).", "Together these used 19 vCPU-hours."]}}